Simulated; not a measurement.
{"defect": "a vacancy of O", "passivant": "H and OH", "place": "0.3 Å into the Si₀.₇₅Ge₀.₂₅ from interface 1, strained Si₀.₇₅Ge₀.₂₅(001) under SiO₂", "stack": "SiO₂ on strained Si₀.₇₅Ge₀.₂₅(001)", "series": ["the passivants of one O vacancy (at O208, a vacancy of O) in a stack of SiO₂ on strained Si₀.₇₅Ge₀.₂₅(001), by the passivant", "H and OH, at the vacancy that O208 leaves in a stack of SiO₂ on Si(001) (model 3), and in stacks of the same bonding, by the channel's share of Ge"], "model": "The clean cell has 208 atoms and is 10.9 × 10.9 Å in the plane. It repeats 18 Å of Si₀.₇₅Ge₀.₂₅ and 12 Å of amorphous SiO₂, with no vacuum. In the plane the Si₀.₇₅Ge₀.₂₅ has r²SCAN's lattice constant of Si (a = 5.444 Å). The alloy is ordered, but its atoms that bond to the film's anions are all Si, and so are those that bear H. Its band edges are those of a 16-atom cell of another order, which in r²SCAN lay within 0.06 eV (about 10% of the gap) of the mean of six random 64-atom ones. The film is one small, fully bonded network of about 2.2 g/cm³, which stands in for the glass. The channel's atoms with one, two and three bonds to O number 2, 5 and 2 at interface 1, and 2, 5 and 0 at interface 2. The cell has the bonds of a model of SiO₂ on Si(001). That is one of 48 networks that were annealed by switching bonds under a model of springs, with six H atoms on chosen sorts of site. The learned potential PET-MAD relaxed the lowest, and r²SCAN chose among eight for a low energy, a clean gap, a small field in the channel and a usual density. The cell was aged until 47 anneals and pushes with PET-MAD proposed nothing that r²SCAN put 0.01 eV lower. r²SCAN then relaxed its atoms and its period. A real interface has many local structures, and this is only one. The disorder of so small a cell leaves a built-in field of about 0.5 V/nm in the film, in HSE06, which shifts its levels with depth. The alloy's order has two planes of pure Si and two of half Ge in turn, which a trend with depth will follow. The three planes beside interface 2 have no Ge.", "method": "Plane-wave PAW DFT in our DFT code, with waves that fade out about a cutoff of 510 eV and end at 561, the one k-point (¼, ¼, ¼) and 0.01 eV of Gaussian smearing. The meta-GGA r²SCAN and the screened hybrid HSE06 each relaxed all the atoms, at a fixed lattice. The learned potential PET-MAD, which knows no charge, relaxed 46 starts of the bare defect and 62 with the passivant, and proposed their forms. Rough neutral single points, and then the relaxed states' orbitals, suggested which charges could be stable with the Fermi level between about -1.6 and 2.5 eV on HSE06's scale below. No charge past ±4 was tried, nor past ±2 in a cell that differs from the clean one only by an O atom or an added H. r²SCAN relaxed the likeliest forms, and any that were built by rule, with the charge +2, +1 or 0 when bare and 0 with the passivant. In each charge that the bare defect or the passivated one held, it also relaxed any new form among the lowest two that another learned potential found from those forms and 32 or more distortions. For the bare and the passivated defect that search had two rounds, whose starts and forms are counted together, repeats included. The second had more and other distortions, and handed up to twice as many forms to r²SCAN. HSE06 relaxed the lowest of them, and further starts. Each charge's lowest state was then solved again with a free spin and a search for lower electronic states. A charge counts only if it stays at the defect, and its periodic images are removed by this study's own solution of Komsa and Pasquarello's model for layered dielectrics. The single points are only of the charges that HSE06 holds. So small a cell can't show a shallow level. A layer's band edges are calculated apart, in the same functional on a k-mesh, and lined up by the potential at its inner atoms. They are the bulk material's, and lack a thin layer's confinement, though a monolayer's are those of the lone sheet. A crystal's have r²SCAN's shift from spin–orbit coupling, which nothing else has, and a glass's lie in the tails of its bands. No energy has vibrations or temperature.", "known_errors": "Against 10 measured activation energies of H₂'s reaction with dangling bonds and of the H's loss, with zero-point terms, HSE06 was 0.35 eV off on average (16% of their size). That missed our marks, but beat predicting no change between like cases. The others' mean misses were: HISS 0.36 eV (17%), r²SCAN 0.39 eV (18%). At the Si and Ge of a channel, its barriers counted from H₂ in the gas were on average 0.33 eV too low (21%), and its energies to free an H atom 0.48 eV too high (18%). Some of the measured barriers count from H₂ dissolved in the oxide, which could move that first error by 0.1 eV (6%) either way. Those are all in Si, SiGe, SiC or SiO₂, and no other material's, passivant's or step's energy was checked. r²SCAN's anharmonic X–H stretches were on average 2.6% from 12 measured ones, some of them on free surfaces. That failed our check, as it did no better between like cases than predicting no change. Against 10 measured levels of dangling bonds at Si and SiC under SiO₂, HSE06 was 0.58 eV off on average (28% of the gap). That failed our check, as it did no better between like cases than predicting no change. On Si its +1/0 levels were on average 0.31 eV too low (28%), and its 0/−1 levels 0.13 eV too high (12%). On SiC those of a C adatom over a second-layer C, which may not be the measured centre, were 2.01 eV too high (62%). Against 46 measured levels of main-group defects in bulk crystals, placed in the middle of such stacks' channels, HSE06 gave a value for 43, and was 0.13 eV off on average (7% of the gap). That missed our marks, but beat predicting no change between like cases. Against 24 measured levels of transition metals placed likewise, HSE06 was 0.18 eV off on average (13% of the gap). That passed our check. Against 9 measured levels in insulators, which are less surely assigned, HSE06 gave a value for 7, and was 0.54 eV off on average (8% of the insulator's calculated gap), mostly too low. That missed our marks, but beat predicting no change between like cases. Against 36 measured valence offsets at insulators, HSE06 was 0.73 eV off on average (36% of their size), mostly too low. That missed our marks, but beat predicting no change between like cases. HSE06's isotropic hyperfine couplings were a median of 22% from 9 measured ones. That missed our marks, but beat predicting no change between like cases. A 4×4 k-mesh moved r²SCAN's formation energies of seven defects by up to 0.03 eV (about 1%) in a stack on Si that is 12 Å wide, and a Si vacancy's by 0.18 eV (about 5%) in one of 11 Å. The search for forms had one round unless the method says two, and it can miss a lower one, above all in a glass. After one round, a harder search put some charge over 0.1 eV lower in r²SCAN in 18 of 70 random defects, by 0.55 eV on average (19% of those formation energies) and up to 1.3. After two, a third round did so in 8 of 50 others, by 0.47 eV on average (23% of those formation energies) and up to 1.0. A state with fewer than two unpaired electrons had our DFT code's light search for lower electronic states, and its standard one lowered none of 180 such states. In 139 defects, VASP's r²SCAN levels on the same structures differed by 0.02 eV on average (0.8% of the first layer's HSE06 gap). In 73 cases drawn at random, a wider search from another seed found a passivated form over 0.1 eV lower in r²SCAN for 21, by up to 3.44 eV (74% of its binding energy). In 69 cases, VASP's r²SCAN binding energy on the same structures differed by 0.03 eV on average (0.5%).", "notes": ["In each charge the search preferred forms in which each group stays whole. One with other bonds can be lower.", "Bare: Other charges were tried only in r²SCAN, which gave none that HSE06 took up. This cell can't show a shallow level.", "With the passivant: No other charge was run, as no form had an orbital at the defect that could take one in that range. This cell can't show a shallow level."], "conventions": "Edges, levels and orbitals count from each functional's own valence edge of Si₀.₇₅Ge₀.₂₅, where that layer comes nearest to the bare defect. A built-in field makes that edge vary with depth, which moves any energy that changes the charge. A binding energy is what it takes to remove the passivant, and a reaction energy is negative where passivation gives energy off. An energy at an edge or at mid-gap has the Fermi level there in Si₀.₇₅Ge₀.₂₅, and each defect in its lowest held charge. Atoms keep their numbers in the clean stack, added ones follow those, and z runs across the layers. Each near atom is at its periodic image nearest the defect, so a bond may cross the cell's edge. An IAO charge is an atom's charge in our DFT code's intrinsic atomic orbitals.", "band_edges_eV": {"HSE06": {"Si₀.₇₅Ge₀.₂₅": {"valence": 0.0, "conduction": 0.91}, "amorphous SiO₂": {"valence": -3.75, "conduction": 3.72}}, "HISS": {"Si₀.₇₅Ge₀.₂₅": {"valence": 0.0, "conduction": 1.17}, "amorphous SiO₂": {"valence": -4.27, "conduction": 4.27}}, "TASK": {"Si₀.₇₅Ge₀.₂₅": {"valence": 0.0, "conduction": 0.84}, "amorphous SiO₂": {"valence": -3.57, "conduction": 4.93}}, "r²SCAN": {"Si₀.₇₅Ge₀.₂₅": {"valence": 0.0, "conduction": 0.57}, "amorphous SiO₂": {"valence": -3.15, "conduction": 3.21}}, "G₀W₀ from HSE06, in the bulk crystal, on HSE06's scale, with no like correction to the defect's levels": {"known_error": "G₀W₀'s edges aren't shown to be better than the hybrids'. It has no vertex terms or vibrations, its gap of Si is 1.41 eV, or 26% over the 1.12 measured at room temperature, and a start from r²SCAN made seven crystals' gaps 6 to 15% narrower.", "Si₀.₇₅Ge₀.₂₅": {"valence": -0.55, "conduction": 0.63}}}, "binding_energy_eV": {"against a free H atom and a free OH radical": {"with both in charge 0": {"HSE06": 6.38, "HISS": 6.6, "r²SCAN": 6.6}, "at the valence edge": {"HSE06": 6.38, "HISS": 6.6, "r²SCAN": 6.6}, "at mid-gap": {"HSE06": 6.38, "HISS": 6.6, "r²SCAN": 6.6}, "at the conduction edge": {"HSE06": 6.38, "HISS": 6.6, "r²SCAN": 6.6}}}, "reaction_energy_at_mid-gap_eV": {"exchanging atoms with H₂ molecules and O₂ molecules": {"HSE06": -3.72, "HISS": -4.1, "r²SCAN": -3.82}, "from H₂O": {"HSE06": -1.11, "HISS": -1.35, "r²SCAN": -1.34}}, "effect on the gap of Si₀.₇₅Ge₀.₂₅": {"bare, it is neutral across the gap; with the passivant, it is neutral across the gap": ["HSE06", "HISS", "r²SCAN"]}, "lowest_held_charges_as_the_Fermi_level_rises_through_that_gap": {"bare": {"HSE06": ["0"], "HISS": ["0"], "TASK": ["0"], "r²SCAN": ["0"]}, "passivated": {"HSE06": ["0"], "HISS": ["0"], "r²SCAN": ["0"]}}, "charge_transition_levels_eV": {"bare": "No deep level was found.", "passivated": "No deep level was found."}, "agreement_of_the_functionals": {"spread_of_the_binding_energy_at_mid-gap": "0.22 eV, or 3% of HSE06's binding energy", "all_give_the_reaction_with_the_elements_one_sign": true, "all_give_one_effect_on_the_gap": true}, "bare_at_mid-gap_in_HSE06": [{"charge": "0", "net_spin_moment_mu_B": 0, "atoms": [{"atom": "Si99", "bonds_angstrom": {"O190": 1.657, "Si92": 2.364, "Ge91": 2.4, "Si98": 2.597}, "bond_angles_degrees": [99.2, 102.8, 105.1, 107.9, 111.4, 128.0], "iao_charge": 0.58, "iao_charge_in_the_clean_stack": 1.11}, {"atom": "Si98", "bonds_angstrom": {"O203": 1.659, "Ge95": 2.323, "Si90": 2.325, "Si99": 2.597}, "bond_angles_degrees": [97.2, 101.6, 107.9, 109.1, 111.8, 129.1], "iao_charge": 0.58, "iao_charge_in_the_clean_stack": 1.08}], "distances_across_the_defect_angstrom": {"Si99–Si98": 2.6}, "new_bonds_angstrom": {"Si98–Si99": 2.6}, "largest_move_of_a_host_atom_angstrom": {"within 5 Å": 0.28, "beyond": 0.21}, "included_correction_for_periodic_images_eV": 0.0}], "passivated_in_HSE06": [{"charge": "0", "net_spin_moment_mu_B": 0, "atoms": [{"atom": "H209", "bonds_angstrom": {"Si99": 1.515}, "iao_charge": -0.19}, {"atom": "O210", "bonds_angstrom": {"H211": 0.963, "Si98": 1.651}, "bond_angles_degrees": [118.3], "iao_charge": -0.83}, {"atom": "H211", "bonds_angstrom": {"O210": 0.963}, "iao_charge": 0.41}, {"atom": "Si99", "bonds_angstrom": {"H209": 1.515, "O190": 1.646, "Si92": 2.309, "Ge91": 2.341}, "bond_angles_degrees": [93.4, 94.7, 100.7, 114.2, 119.4, 122.7], "iao_charge": 0.73, "iao_charge_in_the_clean_stack": 1.11}, {"atom": "Si98", "bonds_angstrom": {"O203": 1.624, "O210": 1.651, "Ge95": 2.293, "Si90": 2.316}, "bond_angles_degrees": [104.5, 106.0, 108.1, 110.9, 111.3, 115.9], "iao_charge": 1.07, "iao_charge_in_the_clean_stack": 1.08}], "distances_across_the_defect_angstrom": {"Si99–Si98": 4.07}, "new_bonds_angstrom": {"Si98–O210": 1.65, "Si99–H209": 1.52, "O210–H211": 0.96}, "largest_move_of_a_host_atom_angstrom": {"within 5 Å": 0.9, "beyond": 0.16}, "included_correction_for_periodic_images_eV": 0.0, "near_atoms_angstrom": {"O210": [0.76, -0.76, 0.16], "H211": [0.99, -0.33, 0.99], "Si99": [-1.26, 0.82, -0.78], "O190": [-1.37, 0.91, 0.86], "Si98": [1.86, -1.78, -0.52], "Si92": [0.42, 1.85, -1.97], "Ge91": [-2.29, -0.96, -1.9], "H209": [-2.33, 1.81, -1.19], "O200": [2.26, 1.18, 2.14], "Si131": [-2.72, 1.37, 1.63], "O108": [-0.13, -3.7, -0.17], "O203": [2.71, -2.47, 0.67], "Si90": [0.58, -3.34, -1.66], "Si105": [2.9, 2.21, 0.99], "Ge95": [3.38, -0.62, -1.79], "O183": [0.58, 0.93, 4.11], "O196": [-3.41, 2.66, 0.9], "Si83": [-0.98, 3.14, -3.34], "Si88": [-3.73, 0.43, -3.19], "Si104": [-3.87, 3.37, -0.51], "Si89": [-2.4, 4.4, -2.02], "Si75": [-2.38, 1.78, -4.6], "Si96": [-5.05, 1.85, -1.81]}}], "hydrogen's_vibrations_in_r²SCAN": {"charge": "0", "stretches_with_only_that_bond's_atoms_moving_per_cm": [{"bond": "Si99–H209", "length_angstrom": 1.511, "with_H": {"harmonic": 2013, "anharmonic_fundamental": 1930}, "with_D": {"harmonic": 1448, "anharmonic_fundamental": 1405}}, {"bond": "O210–H211", "length_angstrom": 0.967, "with_H": {"harmonic": 3733, "anharmonic_fundamental": 3550}, "with_D": {"harmonic": 2718, "anharmonic_fundamental": 2620}}]}, "higher_forms_with_the_passivant": {"charge 0": {"r²SCAN": [{"eV_higher": 0.11, "net_spin_moment_mu_B": 0, "new_bonds_angstrom": {"Si98–O210": 1.64, "Si99–H209": 1.47, "O210–H211": 0.97}}, {"eV_higher": 0.43, "net_spin_moment_mu_B": 0, "new_bonds_angstrom": {"Si98–H209": 1.49, "Si99–O210": 1.65, "O210–H211": 0.96}}]}}, "run_times": ["r²SCAN relaxation in our DFT code, 12 runs (207 to 208 atoms): 37 to 390 s each on 16 vCPUs (AMD EPYC, Intel Xeon).", "search of the defect's forms with the learned potential PET-MAD, 4 runs (207 to 210 atoms): 164 to 364 s each on 16 vCPUs (AMD EPYC, Intel Xeon).", "r²SCAN single point with a search for lower states in our DFT code, 2 runs (207 to 208 atoms): 97 to 102 s each on 16 vCPUs (AMD EPYC).", "r²SCAN rough single points on the proposed forms in our DFT code, 8 runs (207 to 210 atoms): 44 to 139 s each on 16 vCPUs (AMD EPYC, AMD EPYC 9755, Intel Xeon).", "relaxations with a learned potential, and not DFT, 4 runs (207 to 210 atoms): 7 to 14 s each on one shared H100.", "HSE06 relaxation in our DFT code (208 atoms): 221 s on 16 vCPUs (AMD EPYC).", "HSE06 single point with a search for lower states in our DFT code, 2 runs (208 to 210 atoms): 34 to 38 s each on one H100.", "HSE06 relaxation in our DFT code (207 atoms): 17 s on one H200.", "HSE06 single point with a search for lower states in our DFT code (207 atoms): 34 s on one H200.", "HISS single point with a search for lower states in our DFT code, 2 runs (207 to 208 atoms): 49 to 58 s each on one H200.", "TASK single point with a search for lower states in our DFT code, 2 runs (207 to 208 atoms): 91 to 122 s each on 16 vCPUs (AMD EPYC, Intel Xeon).", "r²SCAN relaxation in our DFT code, 7 runs (210 atoms): 11 to 44 s each on one H100.", "r²SCAN single point with a search for lower states in our DFT code (210 atoms): 11 s on one H100.", "HSE06 relaxation in our DFT code (210 atoms): 15 s on one H100.", "HISS single point with a search for lower states in our DFT code (210 atoms): 48 s on one H100.", "r²SCAN displacements of hydrogen in our DFT code (210 atoms): 675 s on 16 vCPUs (AMD EPYC 9755)."]}